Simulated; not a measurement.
{"formula": "Al", "space_group": "Fm-3m", "property": "surface energy and work function", "of": {"face": "(1 1 0)", "termination": "half a plane of Al, with Al at 1.41 Å beneath it as cut"}, "method": {"name": "r²SCAN on a slab", "program": "dft", "known_error": "In our r²SCAN tests, work functions were 0.2 eV too low on average and up to 0.7 (37 faces of 16 crystals), and five elements' mean surface energies within 21% of measurement; compounds' are untested."}, "notes": ["The surface stress is rough: in our test on one face of a metal, it went from 0.8 to 1.9 N/m with the mesh and the thickness.", "The cut leaves half of one plane on each side, and a face that ends in a whole plane can have very different values. The measurements needn't be of this ending.", "The cut breaks 53.2 Al–Al (2.82 Å) bonds per nm², for the two new faces together.", "The slab is bare and stoichiometric. A learned potential (PET-OMat) chose its cut and starting positions, from which r²SCAN relaxed it. A reconstruction may have been missed, and no other thickness was tried."], "caution": "The crystal's structure or ground state is in some doubt; see the notes after the results.", "structure": {"cell": {"a": 3.993}, "sites": [["Al", "4a", 0, 0, 0]], "relaxed_in": "r²SCAN", "starting_structure": "a measured one from the Crystallography Open Database", "slab": {"atoms": 22, "thickness_A": 15.5, "surface_cell": {"a": 2.82, "b": 7.99, "gamma": 90.0}}}, "values": {"surface_energy_J_per_m2": 1.15, "work_function_eV": 4.02, "tensile_surface_stress_averaged_over_directions_N_per_m": 1.0, "outer_atoms_move_out_from_slab_middle_A": {"Al": -0.12}}, "measured": ["The measured work function is 4.41 eV, on the (100) face, by photoelectric measurement in ultrahigh vacuum (quoted by Faleev et al., arXiv:0911.0088, 2009).", "The measured work function is 4.28 eV, on the (110) face, by photoelectric measurement in ultrahigh vacuum (quoted by Faleev et al., arXiv:0911.0088, 2009).", "The measured work function is 4.24 eV, on the (111) face, by photoelectric measurement in ultrahigh vacuum (quoted by Faleev et al., arXiv:0911.0088, 2009).", "A measured value depends on the face, and on how clean and flat the surface was.", "Measured on Al (Fm-3m): mean surface energy 1.08 J/m² (at the melting point).", "Measured on Al (Fm-3m): mean surface energy 1.14 J/m² (in ultra high vacuum or helium).", "Measured on Al (Fm-3m): mean surface energy 0.98 J/m² (solid-vapor surface).", "Measured: work function 4.28 eV (fcc, (110) face)."], "ground_state": {"method": "r²SCAN", "program": "dft", "energy_above_hull_meV_per_atom": 0, "magnetic_order": "none"}, "notes_on_the_results": {"notes": ["Another cut of this face gives 1.14 J/m².", "The remaining notes are on the crystal's structure and ground state.", "Learned potentials relaxed some other structures of this formula and put them higher, and DFT didn't calculate them, so one may still be lower."]}, "run_times": {"this_property": ["The learned potential PET-OMat, first guess at the structure, which DFT may not use (1 atom): 10 s on 4 vCPUs (Intel Xeon).", "The learned potential PET-OMat, screening and relaxations of candidate slabs, 3 runs (at most 112 atoms): from 18 s (1 face) to 28 s (7 faces) on 16 vCPUs, summing to 67 s.", "r²SCAN relaxation in a fixed cell, 2 runs (169 k-points, cell with vacuum): 7 s (7 atoms, 3 steps) and 9 s (8 atoms, 4 steps) on 4 vCPUs (AMD EPYC).", "r²SCAN relaxation in a fixed cell, 2 runs (cell with vacuum): 12 s (11 atoms, 130 k-points, 3 steps) and 37 s (22 atoms, 65 k-points, 4 steps) on 16 vCPUs.", "r²SCAN single point, 6 runs: from 4 s (7 atoms, 400 k-points, cell with vacuum) to 14 s (11 atoms, 280 k-points, cell with vacuum) on 4 vCPUs (AMD EPYC), summing to 46 s.", "r²SCAN single point, 2 runs: 9 s (2 atoms, 6,440 k-points) and 14 s (22 atoms, 140 k-points, cell with vacuum) on 16 vCPUs.", "Together these used 42 vCPU-minutes.", "These runs were for 4 cuts of its faces together."]}}